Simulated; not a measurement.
{"formula": "Ba2Ga2Sn3", "space_group": "C2/m", "property": "electric field gradients and quadrupole couplings", "method": {"name": "r²SCAN", "program": "dft", "known_error": "In our tests on 74 crystals, 83 quadrupole couplings of various elements lay typically 10% from the measured ones, and within 25% four times in five, though small ones can be far off."}, "notes": ["The gradients are for atoms at rest. Vzz is the tensor's principal value of largest size. A coupling is the size of eQVzz/h, for the isotope's tabulated quadrupole moment Q (Stone, IAEA, INDC(NDS)-0833, 2021). A site's number counts its element's sites in the structure's order.", "Spin–orbit coupling is left out, which can move the gradients at and beside Sn. In our tests it moved some heavy elements' by next to nothing, and Bi's in Bi₂Se₃ by over half."], "caution": "Some of these results are doubtful; see the notes after them.", "values": {"sites": {"Ba": {"Vzz_1e21_V_per_m2": 2.54, "asymmetry": 0.86, "isotope": "137Ba", "quadrupole_coupling_size_MHz": 14.5, "highest_NQR_line_MHz": 8.08}, "Ga": {"Vzz_1e21_V_per_m2": 6.26, "asymmetry": 0.1, "Vzz_axis": "at 84° to its shortest bond (to Ga)", "isotope": "69Ga", "quadrupole_coupling_size_MHz": 25.9, "highest_NQR_line_MHz": 13.0}, "Sn1": {"Vzz_1e21_V_per_m2": -22.6, "asymmetry": 0.08}, "Sn2": {"Vzz_1e21_V_per_m2": -10.9, "asymmetry": 0.7}}}, "structure": {"cell": {"a": 13.404, "b": 4.518, "c": 7.245, "beta": 96.36}, "sites": [["Ba", "4i", 0.349, 0, 0.2701], ["Ga", "4i", 0.0627, 0, 0.3794], ["Sn", "2a", 0, 0, 0], ["Sn", "4i", 0.3591, 0, 0.774]], "relaxed_in": "r²SCAN", "starting_structure": "a calculated one from the Alexandria database"}, "ground_state": {"method": "r²SCAN", "program": "dft", "energy_above_hull_meV_per_atom": 64, "magnetic_order": "none"}, "notes_on_the_results": {"notes": ["By Löwdin's projections, Ga's p orbital along the axis of Vzz holds 0.66 electrons, and the two across it 0.74 each on average. These counts move charge from anions to cations, so they compare only between sites with like neighbours, and to about 0.03 electron. In our tests an imbalance of under 0.2 electron followed the gradient poorly.", "At Ba, Sn1 and Sn2, a coarser mesh of k-points may change the gradient by up to a quarter, or by 0.04 × 10²¹ V/m² where it is small.", "Where the asymmetry is near 1, Vzz's sign and axis say little."]}, "run_times": {"this_property": ["r²SCAN single point with electric field gradients, 2 runs (7 atoms): 15 s (972 k-points) and 27 s (1,944 k-points) on 16 vCPUs (AMD EPYC).", "r²SCAN single point (7 atoms, 480 k-points): 17 s on 16 vCPUs (AMD EPYC).", "Together these used 16 vCPU-minutes."]}}